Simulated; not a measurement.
{"formula": "MgCdTe2", "space_group": "Pmc2_1", "property": "point defect", "of": {"defect": "interstitial Cd"}, "method": {"name": "HSE06 supercell at one k-point, with the atoms held where r²SCAN+rVV10 left them after a search in PBEsol, and corrected for its size", "program": "VASP 6.6.1, with our DFT code for the band gap and the permittivities, and pydefect 0.10.1 for the correction", "known_error": "This sort of defect wasn't checked systematically, but donors' levels deeper than 0.1 eV were 0.3 eV from measured ones on average, and anion vacancies' 0.5 eV."}, "notes": ["Charges from +2 to 0 were calculated, in a supercell of 48 atoms whose images lie 10.9 Å apart. There, at one mean-value k-point, away from Γ, VASP relaxed seven defect structures with PBEsol, and then, with r²SCAN+rVV10, the best at each charge that the defect held. A relaxation stops, often at its first step in the second functional, once it is predicted to gain under 4 meV more in the first or 8 meV in the second, and that gain is counted. One that runs out of steps may have up to 50 meV left. The size correction (after Kumagai and Oba) uses a static permittivity of 8.3 to 8.8 by axis.", "Each charge's spin was chosen in PBEsol, at a k-point that splits degenerate levels, so a higher one may be the true one. Only its likeliest places were calculated, so a lower one may have been missed. Only the nearest neighbours are listed, so longer bonds may be left out.", "The remaining notes are on the crystal's structure and ground state.", "The gap in r²SCAN+rVV10 is typically 20 to 30% too narrow, by our tests.", "With spin–orbit coupling a gap in r²SCAN+rVV10 is usually too narrow, so it needn't be nearer the real one than the gap without."], "caution": "Some of these results are doubtful; see the notes after them.", "structure": {"cell": {"a": 4.588, "b": 7.908, "c": 7.498}, "sites": [["Mg", "2a", 0, 0.1665, 0], ["Cd", "2b", 0.5, 0.3332, 0.4986], ["Te", "2a", 0, 0.1639, 0.6283], ["Te", "2b", 0.5, 0.3293, 0.1211]], "relaxed_in": "r²SCAN+rVV10", "starting_structure": "a calculated one from the Alexandria database"}, "values": {"host_band_gap_eV": 2.42, "stable_charges": [2, 1, 0], "further_charges_may_be_stable": true, "transition_levels": [{"charges": "+2/+1", "above_valence_band_eV": 1.01, "below_conduction_band_eV": 1.4}, {"charges": "+1/0", "above_valence_band_eV": 1.45, "below_conduction_band_eV": 0.96}]}, "ground_state": {"method": "r²SCAN+rVV10", "program": "our DFT code", "energy_above_hull_meV_per_atom": 4, "magnetic_order": "none"}, "notes_on_the_results": {"notes": ["VASP then ran HSE06 on three of the defect's structures and on the perfect cell, with the atoms held. Those are the states that were stable in r²SCAN or might become so, and the hybrid hasn't tested any other charge. The valence-band top is the perfect cell's highest level, moved by r²SCAN's step from its k-point to the true top, and the gap of 2.4 eV is HSE06's by our DFT code. These values leave out spin–orbit coupling, which narrows the ground state's gap by 0.25 eV.", "As the Fermi level rises through the gap, the defect's charge goes from +2 to +1, then 0. (+2/+1) lies 1.01 eV above the valence-band top and 1.40 eV below the conduction-band bottom. (+1/0) lies 1.45 eV above the valence-band top and 0.96 eV below the conduction-band bottom. No negative state was found to be stable in the gap.", "Counting from the valence-band top, the study from r²SCAN+rVV10's energies, in the same gap, has (+2/+1) at 0.96 eV; (+1/0) at 1.39 eV.", "At a charge of +2, it has 6 Te at 2.94 to 3.43 Å, 1 Cd at 3.08 Å and 2 Mg at 3.20 Å. At a charge of +1, with one unpaired electron and 45% of the atoms' spin on one Cd, it has 6 Te at 3.03 to 3.50 Å, 4 Mg at 3.09 to 3.62 Å and 2 Cd at 3.10 to 3.59 Å. At a charge of 0, it has 4 Mg at 2.97 to 3.53 Å, 2 Cd at 3.05 to 3.52 Å and 6 Te at 3.09 to 3.58 Å.", "No run was made at a negative charge, since the search stops where PBEsol shows no level of the defect's own for more electrons, so such a state isn't ruled out.", "HSE06 often makes so wide a gap too narrow, by a few tenths of an eV or, in the widest, by over 2 eV, so levels may lie further from one edge or both than is given, and one just inside the true gap may be missed.", "Another form of this crystal is 1 meV per atom lower, so this one may be unstable to a distortion that this supercell can't hold."]}, "run_times": {"this_property": ["Our DFT code, r²SCAN single point, 2 runs (8 atoms): 8 s (45 k-points) and 16 s (144 k-points) on 4 vCPUs (AMD EPYC).", "Our DFT code, r²SCAN single point with band energies, 3 runs (8 atoms): from 9 s (45 k-points, bands at 4 k-points) to 16 s (45 k-points, bands at 48 k-points) on 4 vCPUs (AMD EPYC), summing to 37 s.", "Our DFT code, HSE06 single point with band energies (8 atoms, 45 k-points, bands at 2 k-points): 67 s on 16 vCPUs (AMD EPYC).", "Our DFT code, r²SCAN DFPT Γ-point phonons, permittivity and Born charges with their ground state (8 atoms, 54 k-points, 128-point k-mesh for the density and further k-points of its own for the field's response): 78 s on 16 vCPUs (AMD EPYC).", "pydefect, finite-size charge corrections, 9 runs: 2 to 3 s each on 4 vCPUs (Intel Xeon), summing to 20 s.", "Its runs, timed or not, include those on the perfect crystal, and the semilocal search for the defect's structures."]}}